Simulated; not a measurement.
{"material": "amorphous Zn₇₄Hf₂₆ oxide", "family": "amorphous oxide semiconductors", "design": {"base": "Zn", "second": "Hf", "second_percent": 26, "third": null, "third_percent": 0, "fourth": null, "fourth_percent": 0}, "nominal_atomic_percent": {"Hf": 11.5, "O": 55.75, "Zn": 32.74}, "method": "One cell of this glass, which learned potentials quenched from the melt and DFT then relaxed. One cell's values scatter about the glass's. Springs kept the hot anions from pairing. So fast a quench leaves more disorder than a real glass has, and the composition may really crystallise or unmix. VASP then calculated the cells in r²SCAN+rVV10 at one k-point, without spin. A cell counts as relaxed if no force is over 0.15 eV/Å. A learned potential proposes how the ions follow a strain or a field, and directions in which it slides are pinned. That can leave one cell's modulus a fifth too high. The moduli are Voigt's averages, an upper bound. Neighbours are counted within 1.32 times the cation's usual distance to its three nearest anions, and their means are over the cations. The mean bond length averages each kind of bond's median. The formation energy is from the elements' crystals and molecules, whose runs had their own cutoff and k-meshes, with no correction. The electrons' responses are plain r²SCAN's. The spectrum is of independent electrons on a finer mesh, with the empty bands raised by HSE06's shift. Tauc's line is fitted where α is 30,000 to 200,000 per cm, and no gap is given where it ends well below the cells' lowest transitions. The index is at 633 nm, from ε∞ in a finite field, with that spectrum's dispersion.", "check_against_measurements": {"summary": "Against measurements on dense films and bulk glasses of oxides and oxynitrides, this method's mean error, and its root-mean-square error in a change, were: density 1% low and 5% (45 cases); Young's modulus 18% low and 21% (29 cases); index 1% high and 3% (34 cases); dielectric constant κ 3% low and 37% (76 cases); Tauc gap 13% low and 23% (31 cases, and 1 with no value). Over amorphous materials of all sorts, they were 1% high and 2% for 50 bond lengths, and 1% high and 13% for 53 coordination numbers. No formation energy or thermal conductivity was compared.", "properties": {"density": {"bar": "met", "least_change_taken_as_resolved": "12%"}, "Young's modulus": {"bar": "missed, with an error in a change of 21% (23% among films), against a bar of 11% and 64% for predicting no change", "least_change_taken_as_resolved": "26%"}, "refractive index": {"bar": "missed, with an error in a change of 4.1% among films, against a bar of 3.5% and 19% for predicting no change", "least_change_taken_as_resolved": "7%"}, "dielectric constant κ": {"bar": "missed, with an error in a change of 37% (45% among films), against a bar of 15% and 90% for predicting no change", "least_change_taken_as_resolved": "57%"}, "mean bond length": {"bar": "missed, with an error in a change of 2.7% among films, against a bar of 2% and 22% for predicting no change", "least_change_taken_as_resolved": "4%"}, "mean coordination number": {"bar": "missed, with an error in a change of 13% (15% among films), against a bar of 10% and 69% for predicting no change", "least_change_taken_as_resolved": "17%"}}}, "atoms_in_the_cell": {"Hf": 11, "O": 55, "Zn": 33}, "density_g_per_cm3": 7.003, "youngs_modulus_gpa": 107.419, "mean_coordination": 4.727, "mean_bond_length_angstrom": 2.026, "formation_energy_ev_per_atom": -2.259, "bulk_modulus_gpa": 109.693, "shear_modulus_gpa": 40.178, "failures": [], "structure_from_the_learned_potential": {"cubic_cell_side_angstrom": 10.606, "positions_angstrom": {"Hf": [[4.479, 6.552, 4.906], [8.693, 0.894, 5.729], [10.563, 6.161, 4.028], [5.883, 2.056, 4.688], [4.937, 9.239, 0.703], [3.658, 3.635, 7.564], [6.719, 1.738, 0.931], [7.51, 7.159, 2.73], [0.548, 3.822, 6.246], [0.703, 3.646, 9.54], [6.314, 5.415, 10.087]], "O": [[9.958, 5.295, 10.021], [9.109, 0.218, 3.888], [3.312, 7.251, 8.517], [0.674, 5.913, 2.214], [3.289, 9.92, 9.983], [7.24, 3.333, 10.268], [1.55, 10.317, 4.277], [4.912, 5.122, 0.962], [4.758, 4.607, 8.912], [5.316, 3.409, 6.177], [10.525, 3.183, 0.892], [5.903, 6.732, 6.373], [4.635, 2.201, 0.615], [4.172, 0.935, 4.717], [8.948, 9.295, 9.545], [6.033, 9.225, 7.636], [7.556, 5.864, 1.069], [10.563, 1.845, 5.941], [3.002, 5.712, 3.688], [8.843, 7.412, 7.558], [5.805, 6.171, 3.439], [7.645, 3.348, 2.224], [6.012, 0.119, 10.327], [0.012, 3.949, 4.222], [7.831, 1.34, 7.833], [3.551, 5.392, 6.287], [2.544, 2.662, 9.23], [7.827, 2.709, 5.155], [6.742, 0.296, 5.441], [6.474, 8.771, 1.929], [3.857, 10.286, 2.029], [8.524, 0.797, 0.694], [6.092, 7.399, 9.753], [3.466, 7.752, 0.949], [9.261, 7.941, 1.946], [4.233, 8.502, 4.939], [2.093, 4.809, 0.181], [6.307, 1.083, 2.798], [4.512, 1.605, 7.917], [0.896, 7.86, 10.222], [0.424, 10.195, 1.438], [2.405, 2.91, 5.886], [10.494, 8.114, 4.548], [2.08, 10.561, 7.218], [9.715, 10.019, 6.71], [10.586, 1.608, 9.33], [9.866, 3.785, 7.846], [2.171, 2.61, 2.925], [1.156, 8.109, 7.331], [8.631, 5.801, 3.848], [4.84, 3.267, 3.406], [1.713, 4.551, 7.92], [7.39, 5.021, 8.29], [0.512, 5.798, 5.927], [7.507, 8.407, 4.467]], "Zn": [[3.428, 9.891, 3.88], [1.257, 4.09, 2.039], [10.492, 1.316, 0.924], [8.719, 3.723, 3.789], [9.11, 9.47, 0.85], [6.293, 4.916, 6.743], [3.422, 0.945, 6.414], [3.76, 3.813, 10.588], [10.351, 6.741, 0.731], [3.181, 3.84, 4.271], [1.261, 1.618, 4.338], [2.055, 6.411, 7.13], [10.359, 8.348, 8.59], [7.487, 8.365, 8.671], [3.847, 1.674, 2.355], [7.97, 3.15, 8.398], [2.564, 9.062, 8.388], [8.766, 4.209, 0.779], [9.258, 5.699, 8.223], [6.042, 9.039, 5.693], [2.451, 6.617, 10.119], [1.917, 9.238, 0.677], [6.068, 0.466, 8.22], [8.943, 8.25, 5.817], [0.47, 0.852, 7.642], [3.604, 6.18, 1.975], [6.036, 4.465, 2.455], [3.707, 1.157, 9.708], [8.853, 0.598, 9.292], [0.965, 9.337, 5.873], [10.533, 9.621, 3.265], [5.091, 7.464, 8.003], [7.317, 10.123, 3.355]]}}, "structure_relaxed_by_dft": {"cubic_cell_side_angstrom": 10.584, "positions_angstrom": {"Hf": [[4.451, 6.539, 4.9], [8.671, 0.897, 5.724], [10.562, 6.147, 4.019], [5.87, 2.055, 4.676], [4.971, 9.158, 0.628], [3.657, 3.619, 7.552], [6.709, 1.753, 0.932], [7.499, 7.152, 2.739], [0.551, 3.804, 6.24], [0.695, 3.631, 9.531], [6.287, 5.417, 10.07]], "O": [[9.947, 5.304, 10.001], [9.086, 0.224, 3.873], [3.3, 7.211, 8.502], [0.7, 5.922, 2.203], [3.328, 9.875, 9.934], [7.215, 3.349, 10.242], [1.55, 10.29, 4.259], [4.898, 5.106, 0.962], [4.743, 4.601, 8.903], [5.307, 3.403, 6.174], [10.494, 3.193, 0.906], [5.891, 6.739, 6.346], [4.642, 2.183, 0.606], [4.159, 0.937, 4.678], [8.925, 9.281, 9.534], [6.003, 9.207, 7.625], [7.531, 5.868, 1.068], [10.543, 1.838, 5.929], [2.966, 5.689, 3.708], [8.813, 7.407, 7.558], [5.781, 6.17, 3.429], [7.638, 3.333, 2.207], [6.027, 0.106, 10.289], [0.041, 3.931, 4.199], [7.815, 1.338, 7.804], [3.549, 5.372, 6.288], [2.532, 2.646, 9.225], [7.815, 2.717, 5.157], [6.72, 0.292, 5.425], [6.466, 8.767, 1.932], [3.833, 10.225, 1.97], [8.507, 0.8, 0.697], [6.027, 7.438, 9.792], [3.466, 7.72, 0.952], [9.251, 7.935, 1.961], [4.191, 8.487, 4.945], [2.084, 4.793, 0.177], [6.29, 1.098, 2.79], [4.492, 1.611, 7.888], [0.913, 7.892, 10.205], [0.436, 10.18, 1.433], [2.403, 2.889, 5.878], [10.481, 8.088, 4.543], [2.073, 10.531, 7.209], [9.697, 10.0, 6.698], [10.566, 1.606, 9.325], [9.832, 3.771, 7.838], [2.176, 2.579, 2.895], [1.141, 8.081, 7.309], [8.623, 5.79, 3.837], [4.835, 3.265, 3.394], [1.702, 4.521, 7.904], [7.358, 5.042, 8.273], [0.483, 5.78, 5.927], [7.498, 8.386, 4.463]], "Zn": [[3.428, 9.858, 3.828], [1.263, 4.081, 2.042], [10.463, 1.324, 0.947], [8.717, 3.709, 3.774], [9.096, 9.463, 0.856], [6.292, 4.919, 6.702], [3.416, 0.926, 6.387], [3.748, 3.792, 10.571], [10.344, 6.754, 0.724], [3.171, 3.803, 4.254], [1.258, 1.609, 4.321], [2.04, 6.387, 7.12], [10.338, 8.332, 8.585], [7.459, 8.365, 8.665], [3.854, 1.632, 2.34], [7.942, 3.155, 8.373], [2.55, 9.025, 8.37], [8.756, 4.232, 0.78], [9.239, 5.687, 8.192], [6.023, 9.014, 5.68], [2.444, 6.61, 10.116], [1.978, 9.252, 0.723], [6.046, 0.475, 8.207], [8.933, 8.228, 5.818], [0.47, 0.843, 7.637], [3.577, 6.145, 1.985], [6.036, 4.465, 2.454], [3.69, 1.144, 9.692], [8.824, 0.609, 9.281], [0.977, 9.314, 5.853], [10.508, 9.592, 3.252], [5.066, 7.454, 7.981], [7.296, 10.107, 3.339]]}}, "run_times": ["melt and quench on the learned potential PET-MAD-S 1.6 (with VASP's single points, to correct its pressure), 5 runs (97 to 102 atoms): 2,890 to 4,376 s each on 16 vCPUs (AMD EPYC).", "r²SCAN+rVV10 relaxation in VASP, 6 runs (97 to 102 atoms): 950 to 2,211 s each on 16 vCPUs (AMD EPYC).", "r²SCAN response to a field in VASP, 4 runs (97 to 102 atoms): 1,225 to 3,818 s each on 16 vCPUs (AMD EPYC, Intel Xeon).", "r²SCAN+rVV10 force constants in VASP, 4 runs (97 to 102 atoms): 1,666 to 2,183 s each on 16 vCPUs (AMD EPYC, Intel Xeon).", "r²SCAN+rVV10 elastic constants in VASP, 6 runs (97 to 102 atoms): 1,954 to 3,204 s each on 16 vCPUs (AMD EPYC, Intel Xeon).", "HSE06 levels in VASP, 4 runs (97 to 102 atoms): 192 to 590 s each on 16 vCPUs (AMD EPYC, Intel Xeon).", "r²SCAN optical spectrum in VASP, 4 runs (97 to 102 atoms): 2,337 to 7,327 s each on 16 vCPUs (AMD EPYC).", "melt and quench on the learned potential PET-MAD-S 1.6 (99 atoms): 2,314 s on 16 vCPUs (AMD EPYC)."]}